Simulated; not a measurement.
{"formula": "BaSeF6", "space_group": "R-3m", "property": "band gap under pressure", "method": {"name": "r²SCAN, from cells of slightly less and more volume with the shape and atoms relaxed, at 0 K", "program": "dft", "known_error": "In our tests of r²SCAN on nine mostly stiff crystals without moments, the gap's dE/d ln V was on average 1.0 eV from the measured one and its dE/dP 7 meV per GPa, though a soft crystal's error per GPa can be many times that."}, "notes": ["The remaining notes are on the crystal's structure and ground state.", "The gap of a halide in r²SCAN is typically 25 to 35% too narrow, by our tests."], "caution": "Some of these results are doubtful; see the notes after them.", "values": {"gap_slope_with_pressure_meV_per_GPa": -6.5, "gap_slope_with_log_volume_eV": 0.29, "least_direct_gap_slope_with_log_volume_eV": 0.16, "hydrostatic_bulk_modulus_GPa": 44.6}, "structure": {"cell": {"a": 5.311, "c": 15.208}, "sites": [["Ba", "3a", 0, 0, 0], ["Se", "3b", 0, 0, 0.5], ["F", "18h", 0.1667, 0.8333, 0.4225]], "relaxed_in": "r²SCAN", "starting_structure": "a calculated one from the Alexandria database"}, "ground_state": {"method": "r²SCAN", "program": "dft", "energy_above_hull_meV_per_atom": 139, "band_gap_eV": 4.22, "magnetic_order": "none"}, "notes_on_the_results": {"notes": ["With 2% less and more volume (steps of 0.02 in ln V), and the shape and atoms relaxed, the pressure changes by +0.94 and −0.84 GPa, which is a bulk modulus of 44.6 GPa. Each 1% of volume changes a by 0.31% and c by 0.38%.", "The r²SCAN gap changes by −6 meV when squeezed and by +5 meV when stretched, so dE/d ln V is 0.29 eV and dE/dP is −6.5 meV per GPa.", "The least direct gap changes by −4 meV when squeezed and by +3 meV when stretched, so its dE/d ln V is 0.16 eV and its dE/dP is −3.5 meV per GPa.", "In this method a strain lowers the structure's energy, so it is mechanically unstable, and these results are for it with its symmetry kept.", "A slope of under 1 eV in the volume is within the method's error, so even its sign is unsure.", "The remaining notes are on the crystal's structure and ground state.", "Another structure of this formula, one from Alexandria in space group R-3m too but with its atoms arranged differently, lies 95 meV per atom below the crystal."]}, "run_times": {"this_property": ["r²SCAN relaxation in a fixed cell, 5 runs (8 atoms, 7×7×7 k-mesh): from 11 s (2 steps) to 17 s (3 steps) on 4 vCPUs (Intel Xeon), summing to 68 s.", "r²SCAN single point with band energies, 3 runs (8 atoms, 108 k-points, bands at 42 k-points): 7 to 9 s each on 4 vCPUs (Intel Xeon), summing to 23 s.", "Together these used 6.1 vCPU-minutes."]}}